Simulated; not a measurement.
{"formula": "Ni7Pt5", "space_group": "C2/m", "property": "plasma frequency and Fermi velocity", "method": {"name": "r²SCAN", "program": "The DFT code and BoltzTraP2 26.3.1", "known_error": "In our tests on 28 metals, its plasma frequencies missed the measured ones by 13% in the median and were mostly too high, most of all in the magnets Fe and FeSn, at 1.7 and 2.6 times the measured."}, "notes": ["BoltzTraP2 interpolated the bands from 8012 irreducible k-points. The sums over the Fermi surface are at 300 K, without spin–orbit coupling. The plasma frequency is Drude's, unscreened. All electrons are taken to have one mean free path λ, which isn't calculated. Correlations that make electrons heavier are left out.", "These are the figures of the magnetic order that is given, and can change much with that order.", "The remaining notes are on the crystal's structure and ground state.", "Another structure of this formula, one from Alexandria in space group P2, lies 14 meV per atom below the crystal.", "r²SCAN can give a metal moments that are too large, or that the real one lacks, and can choose the wrong order."], "structure": {"cell": {"a": 7.458, "b": 7.513, "c": 5.815, "beta": 109.09}, "sites": [["Ni", "2a", 0, 0, 0], ["Ni", "4i", 0.155, 0, 0.6629], ["Ni", "8j", 0.0813, 0.2458, 0.3386], ["Pt", "2b", 0, 0.5, 0], ["Pt", "4e", 0.25, 0.25, 0], ["Pt", "4i", 0.3213, 0, 0.3475]], "relaxed_in": "r²SCAN", "starting_structure": "a calculated one from the Alexandria database"}, "values": {"plasma_frequency_eV": 4.83, "rms_fermi_velocity_1e5_m_per_s": 3.78, "resistivity_times_mean_free_path_1e-16_ohm_m2": 9.59, "lowest_plasma_frequency_eV": 4.31, "highest_plasma_frequency_eV": 5.49, "resistivity_times_mean_free_path_along_best_axis_1e-16_ohm_m2": 7.84, "resistivity_times_mean_free_path_along_worst_axis_1e-16_ohm_m2": 12.2, "spin_polarisation_of_current_percent": 17}, "ground_state": {"method": "r²SCAN", "program": "dft", "energy_above_hull_meV_per_atom": 38, "magnetic_order": "ferromagnetic"}, "notes_on_the_results": {"notes": ["The plasma frequency is 5.49 eV at 4° from the normal to the bc plane, 4.61 along b and 4.31 at 4° from c, with a root mean square of 4.83.", "The resistivity times λ is 7.84 × 10⁻¹⁶ Ω m² at 8° from the normal to the bc plane, 9.67 along b and 12.2 at 8° from c, with a harmonic mean of 9.59.", "The mean plasma frequency is 3.69 eV for the majority spin and 3.11 eV for the minority spin, which add in squares. In these sums the two spins have 0.13 and 0.67 states per eV and atom, with root-mean-square velocities of 7.07 and 2.67 × 10⁵ m/s. With one relaxation time, the current's spin polarisation is 17%, in favour of the majority spin."]}, "run_times": {"this_property": ["r²SCAN single point with band energies, 44 runs (12 atoms, 784 k-points, spin-polarised): from 56 s (bands at 140 k-points) to 99 s (bands at 334 k-points) on 16 vCPUs (AMD EPYC), summing to 52 min.", "BoltzTraP2, band interpolation and Boltzmann transport, 4 runs (12 atoms): from 19 s (25 bands, 140 irreducible k-points) to 69 s (24 bands, 2,769 irreducible k-points) on 4 vCPUs (AMD EPYC), summing to 2.2 min.", "BoltzTraP2, band interpolation and Boltzmann transport (12 atoms, 25 bands, 8,012 irreducible k-points): 3.0 min on 32 vCPUs (Intel Xeon).", "Together these used 16 vCPU-hours."]}}